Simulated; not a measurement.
{"formula": "Sc2Ti2CBi2", "space_group": "I4/mmm", "property": "Bader charges", "method": {"name": "r²SCAN, with Bader's analysis of the density", "program": "our DFT code", "known_error": "In our tests on over 100 crystals, our DFT code's and VASP's mean charges of an element differed by 0.01 e in the median, and by about 0.3 e at most, in perchlorates, where our DFT code's match a calculation with all the electrons."}, "notes": ["A Bader charge is not an oxidation state: in a salt it's usually smaller, and in an alloy it also counts how the atoms share the space.", "Our own script averages the atoms' charges, and gives any maximum of the density on a bond between two like atoms of a non-metal or metalloid to those atoms.", "Electrons between the atoms, as in an electride, count as an atom's unless the density has a maximum there.", "The values leave out spin–orbit coupling."], "caution": "The crystal's structure or ground state is in some doubt; see the notes after the results.", "structure": {"cell": {"a": 4.31, "c": 14.97}, "sites": [["Sc", "4e", 0, 0, 0.1501], ["Ti", "4c", 0, 0.5, 0], ["C", "2a", 0, 0, 0], ["Bi", "4e", 0, 0, 0.3556]], "relaxed_in": "r²SCAN", "starting_structure": "a calculated one from the Alexandria database"}, "values": {"mean_charges_e": {"Sc": 1.49, "Ti": 1.26, "C": -2.26, "Bi": -1.62}, "mean_basin_volumes_Å3": {"Sc": 12.3, "Ti": 11.5, "C": 14.9, "Bi": 38.2}}, "ground_state": {"method": "r²SCAN", "program": "our DFT code", "energy_above_hull_meV_per_atom": 88, "magnetic_order": "antiferromagnetic"}, "notes_on_the_results": {"notes": ["The remaining notes are on the crystal's structure and ground state.", "Only some starts reach its moments, and DFT often gives such a metal moments that the real one lacks, so this one's may not be real."]}, "run_times": {"this_property": ["Our DFT code, r²SCAN single point with Bader charges (14 atoms, 400 k-points, spin-polarised): 74 s on 16 vCPUs (AMD EPYC)."]}}